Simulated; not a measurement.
{"formula": "LaGa2Ge", "space_group": "P4/mmm", "property": "plasma frequency and Fermi velocity", "method": {"name": "r²SCAN", "program": "The DFT code and BoltzTraP2 26.3.1", "known_error": "In our tests on 28 metals, its plasma frequencies missed the measured ones by 13% in the median and were mostly too high, most of all in the magnets Fe and FeSn, at 1.7 and 2.6 times the measured."}, "notes": ["BoltzTraP2 interpolated the bands from 1386 irreducible k-points. The sums over the Fermi surface are at 300 K, without spin–orbit coupling. The plasma frequency is Drude's, unscreened. All electrons are taken to have one mean free path λ, which isn't calculated. Correlations that make electrons heavier are left out."], "structure": {"cell": {"a": 4.388, "c": 4.563}, "sites": [["La", "1a", 0, 0, 0], ["Ga", "2e", 0, 0.5, 0.5], ["Ge", "1c", 0.5, 0.5, 0]], "relaxed_in": "r²SCAN", "starting_structure": "a calculated one from the Alexandria database"}, "values": {"plasma_frequency_eV": 6.8, "rms_fermi_velocity_1e5_m_per_s": 9.2, "resistivity_times_mean_free_path_1e-16_ohm_m2": 10.6, "lowest_plasma_frequency_eV": 6.63, "highest_plasma_frequency_eV": 7.12, "resistivity_times_mean_free_path_along_best_axis_1e-16_ohm_m2": 9.77, "resistivity_times_mean_free_path_along_worst_axis_1e-16_ohm_m2": 11.1}, "ground_state": {"method": "r²SCAN", "program": "dft", "energy_above_hull_meV_per_atom": 196, "magnetic_order": "none"}, "notes_on_the_results": {"notes": ["The plasma frequency is 6.63 eV in the ab plane and 7.12 along c, with a root mean square of 6.80. On their own k-mesh, these sums have 0.46 states per eV and atom at the Fermi level.", "The resistivity times λ is 11.1 × 10⁻¹⁶ Ω m² in the ab plane and 9.77 along c, with a harmonic mean of 10.6."]}, "run_times": {"this_property": ["r²SCAN single point with band energies, 6 runs (4 atoms, 490 k-points): from 10 s (bands at 90 k-points) to 24 s (bands at 320 k-points) on 4 vCPUs (Intel Xeon), summing to 1.9 min.", "r²SCAN single point with band energies (4 atoms, 490 k-points, bands at 1,386 k-points): 6 s on 16 vCPUs (AMD EPYC).", "BoltzTraP2, band interpolation and Boltzmann transport, 4 runs (4 atoms, 4 bands): from 12 s (90 irreducible k-points) to 19 s (1,386 irreducible k-points) on 4 vCPUs (AMD EPYC), summing to 59 s.", "Together these used 13 vCPU-minutes."]}}